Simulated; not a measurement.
{"formula": "CaNiTa2N4", "space_group": "Cmcm", "property": "electric field gradients and quadrupole couplings", "method": {"name": "r²SCAN", "program": "our DFT code", "known_error": "In our tests on 74 crystals, 83 quadrupole couplings of various elements lay typically 10% from the measured ones, and within 25% four times in five, though small ones can be far off."}, "notes": ["The gradients are for atoms at rest. Vzz is the tensor's principal value of largest size. A coupling is the size of eQVzz/h, for the isotope's tabulated quadrupole moment Q (Stone, IAEA, INDC(NDS)-0833, 2021). A site's number counts its element's sites in the structure's order.", "Spin–orbit coupling is left out, which can move the gradients at and beside Ta. In our tests it moved some heavy elements' by next to nothing, and Bi's in Bi₂Se₃ by over half.", "The gradient at Ni is less sure than the known error says. In our repeats of gradients over 0.3 × 10²¹ V/m² that passed our other checks, our DFT code's and VASP's sizes differed by over a quarter at 17 of 48 sites of Ni and 12 of 44 of Ir, against 4% of all others."], "caution": "Some of these results are doubtful; see the notes after them.", "structure": {"cell": {"a": 3.127, "b": 10.517, "c": 10.811}, "sites": [["Ca", "4c", 0, 0.1089, 0.25], ["Ni", "4c", 0, 0.8387, 0.25], ["Ta", "8f", 0, 0.3686, 0.0615], ["N", "4a", 0, 0, 0], ["N", "4c", 0, 0.4453, 0.25], ["N", "8f", 0, 0.2678, 0.6051]], "relaxed_in": "r²SCAN", "starting_structure": "a calculated one from the Alexandria database"}, "values": {"sites": {"Ca": {"Vzz_1e21_V_per_m2": 3.14, "asymmetry": 0.14, "isotope": "43Ca", "quadrupole_coupling_size_MHz": 3.1, "highest_NQR_line_MHz": 0.664}, "Ni": {"Vzz_1e21_V_per_m2": -2.15, "asymmetry": 0.81, "isotope": "61Ni", "quadrupole_coupling_size_MHz": 8.42, "highest_NQR_line_MHz": 4.65}, "Ta": {"Vzz_1e21_V_per_m2": 6.29, "asymmetry": 0.98, "isotope": "181Ta", "quadrupole_coupling_size_MHz": 482, "highest_NQR_line_MHz": 92.6}, "N1": {"Vzz_1e21_V_per_m2": 1.36, "asymmetry": 0.84, "Vzz_axis": "along a", "isotope": "14N", "quadrupole_coupling_size_MHz": 0.671, "highest_NQR_line_MHz": 0.643}, "N2": {"Vzz_1e21_V_per_m2": 2.54, "asymmetry": 0.76, "Vzz_axis": "along a", "isotope": "14N", "quadrupole_coupling_size_MHz": 1.26, "highest_NQR_line_MHz": 1.18}, "N3": {"Vzz_1e21_V_per_m2": 1.48, "asymmetry": 0.24, "Vzz_axis": "along its bonds to Ni and Ta", "isotope": "14N", "quadrupole_coupling_size_MHz": 0.732, "highest_NQR_line_MHz": 0.593}}}, "ground_state": {"method": "r²SCAN", "program": "our DFT code", "energy_above_hull_meV_per_atom": 119, "magnetic_order": "none"}, "notes_on_the_results": {"notes": ["By Löwdin's projections, N1's p orbital along the axis of Vzz holds 1.39 electrons, and the two across it 1.44 each on average; N2's p orbital along the axis of Vzz holds 1.37 electrons, and the two across it 1.46 each on average; N3's p orbital along the axis of Vzz holds 1.40 electrons, and the two across it 1.45 each on average. These counts move charge from anions to cations, so they compare only between sites with like neighbours, and to about 0.03 electron. In our tests an imbalance of under 0.2 electron followed the gradient poorly.", "At Ca, Ni and Ta, a coarser mesh of k-points may change the gradient by up to a quarter, or by 0.04 × 10²¹ V/m² where it is small.", "Where the asymmetry is near 1, Vzz's sign and axis say little."]}, "run_times": {"this_property": ["Our DFT code, r²SCAN single point with electric field gradients, 2 runs (16 atoms): 11 s (576 k-points) and 14 s (1,200 k-points) on 16 vCPUs (AMD EPYC).", "Our DFT code, r²SCAN single point (16 atoms, 576 k-points): 12 s on 16 vCPUs (AMD EPYC).", "Together these used 9.9 vCPU-minutes."]}}